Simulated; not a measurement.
{"formula": "RbTl2Np3O12", "space_group": "R-3m", "property": "spin–orbit splittings at the band edges", "method": {"name": "r²SCAN with spin–orbit coupling", "program": "dft", "known_error": "In our tests on 11 semiconductors with no atom heavier than tellurium, r²SCAN's split-off energies were typically 5% under the measured ones (in Carrier and Wei, arXiv:cond-mat/0403409), while its gaps are usually too narrow, and its spin splittings have had only one test against measurement (Sakano et al., arXiv:1205.3005)."}, "notes": ["The bands, and so the gap, were made self-consistent with spin–orbit coupling, with no atom moved.", "The crystal has an inversion, which with time reversal keeps every level twofold, so no band's spins are split.", "Coordinates of k are in the reciprocal axes of the conventional cell.", "The remaining notes are on the crystal's structure and ground state.", "The ground state's two gaps alone don't show whether spin–orbit coupling has inverted the bands.", "Where empty 5f levels set the gap, that in r²SCAN can be far narrower than a hybrid functional's, and we haven't tested it against measurement.", "With spin–orbit coupling a gap in r²SCAN is usually too narrow, unless the bands are inverted, so it needn't be nearer the real one than the gap without."], "values": {"r²SCAN_gap_without_the_coupling_eV": 0.88, "r²SCAN_gap_with_the_coupling_eV": 0.56, "valence_top_at": "Γ", "conduction_bottom_at": "zone-boundary point k = (0, 0, 1.5)", "valence_spin_splitting_meV": 0, "valence_spin_splitting_coefficient_α_eV_Å": 0, "conduction_spin_splitting_meV": 0, "conduction_spin_splitting_coefficient_α_eV_Å": 0}, "structure": {"cell": {"a": 7.974, "c": 17.535}, "sites": [["Rb", "3a", 0, 0, 0], ["Tl", "6c", 0, 0, 0.3867], ["Np", "9d", 0.5, 0, 0.5], ["O", "18h", 0.1268, 0.8732, 0.144], ["O", "18h", 0.1335, 0.8665, 0.7331]], "relaxed_in": "r²SCAN", "starting_structure": "a calculated one from the Alexandria database"}, "ground_state": {"method": "r²SCAN", "program": "dft", "energy_above_hull_meV_per_atom": 71, "magnetic_order": "none"}, "notes_on_the_results": {"notes": ["Without the coupling, neither edge is a threefold level that lies clear of the other bands, so no split-off energy is given."]}, "run_times": {"this_property": ["r²SCAN+SOC single point with band energies (18 atoms, 4×4×4 k-mesh, with a search for the band edges over many further k-points): 3.1 min on 16 vCPUs (Intel Xeon)."]}}